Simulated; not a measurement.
{"step": "Al(N(CH3)2)(EtCp)* → Al(EtCp)* + N(CH3)2*", "abbreviations": {"EtCp": "ethylcyclopentadienyl, C7H9"}, "face": "RuAl(100)", "about": "Part of a network of reactions for the thermal atomic layer deposition of RuAl on itself. The slab was cut from the crystal at rev-vdW-DF2's lattice (a = 2.993 Å), and is 8.8 Å thick, with its lowest 57% of atoms held and Al outermost. In rev-vdW-DF2 it had the lowest surface energy of 8 endings of 5 low-index faces that aren't polar, each in its smallest cell, at chemical potentials midway between those of the film's equilibria with its two neighbouring solids. In rev-vdW-DF2's tests of this slab with Cl, CO and an adatom, a finer k-mesh than the energies' moved an energy of adsorption by up to 0.02 eV (0.9%), a wider cell (where the site was the same) by 0.02 eV (0.9%), and more held layers by 0.02 eV (1.2%), where the percentages are of those energies' mean size.", "method": "Plane-wave PAW DFT in our DFT code. rev-vdW-DF2 made the structures and vibrations, from starts that learned potentials proposed, and r²SCAN+rVV10, optB88-vdW and RPBE are single points on those structures. optB88-vdW is close kin to rev-vdW-DF2, so their agreement shows little, and RPBE has no dispersion, so it binds large fragments too weakly. A star marks what is adsorbed. Each fragment is alone in its cell on a clean face, where a film that grows is crowded and rough. Energies are electronic, with no zero-point energy unless they say so. The slab is Al72Ru54, with its lowest 72 atoms held, in a cell of 1.61 nm² by 30 Å, with a dipole correction. Its k-mesh is 2×2 shifted for structures and 3×3 for energies, which are extrapolated from a Gaussian smearing of 0.2 eV. Each energy had a search for lower electronic states. rev-vdW-DF2's also tested for a magnet, and the other methods have spin only where it found one. Wavenumbers are with the slab held still, so by the reduced mass the stretch of a bond to one of its atoms is too low, by up to about half where that atom is much the lighter. Reactants and products are each at their lowest found, and apart, from runs that aren't among those timed here. Atoms count as bonded within 1.22 times the sum of their covalent radii plus 0.1 Å, and hollows of different stacking aren't told apart.", "search": "The learned potential PET-MAD began 18 scans and 40 guesses with the bonds half made, and refined the lowest, which it also tried at 24 other places. Another learned potential climbed from 32 copies of the lowest tops. A second search began from a low pose of Al(N(CH3)2)(EtCp)* that DFT had relaxed, and DFT also tried pulling that apart. DFT tried 3 of the lowest paths, and a lower one may exist. Moves between sites and conformers are taken to be faster than the step. One calculator jumped between all these structures, which is the likely cause of any warning on its trajectory's energy.", "known_errors": ["Against 15 barriers of small molecules on Ru, Rh, Ir and NiAl, derived from measurements (three are those of functionals that match molecular beams, one of them RPBE), the mean absolute error was 0.41 eV (46% of the mean size) in rev-vdW-DF2, 0.50 (55%) in r²SCAN+rVV10, 0.35 (39%) in optB88-vdW and 0.16 (18%) in RPBE. On average rev-vdW-DF2 put the 7 from the gas 0.56 eV (77%) too low, the 5 splittings on the surface 0.29 eV (31%) too low and the 3 recombinations 0.28 eV (22%) too high. In rev-vdW-DF2, 29 differences between them of over 0.2 eV (0.87 on average) were 58% off, and 86% had the right sign. So rev-vdW-DF2 missed our pass mark (0.2 eV and 25%, with differences under 50% off and 85% right in sign). RPBE met it. Trends between faces are barely tested. No measured case had a halogen, a precursor or a large ligand, or was on Mo or a silicide.", "In all 26 whole reactions that were checked against tabulated enthalpies (of metal halides, carbonyls and RuO₄), all four methods put the way from the gaseous precursor to the film too far uphill, by a mean 1.6 to 1.9 eV a molecule (47% to 57% of the mean size). Their spread doesn't show this error, and how it's shared among the steps is unknown.", "A random 162 steps were searched again on PET-MAD alone, about three times as hard and from another seed. In rev-vdW-DF2 its top was over 0.1 eV lower (about 14% of a typical barrier) in 24, and that much higher in 11. Only 10 of the lower ones were converged saddles that lead to the products, and those were at most 0.5 eV lower.", "As a test of the program alone, VASP made r²SCAN+rVV10 single points on the same structures for 1099 steps of smaller fragments without spin. Its barriers differed from our DFT code's by a mean 0.004 eV (0.6% of their mean size), and by at most 0.03."], "outcome": "The top is a saddle that was converged on DFT's forces, with a negative curvature along its mode. DFT relaxations from its two sides gave the structures before and after it. Those could stop at 0.05 eV/Å, so either may be a shelf and no true minimum.", "top_above_the_reactants_eV": {"rev-vdW-DF2": 0.94, "r²SCAN+rVV10": 1.21, "optB88-vdW": 0.91, "RPBE": 0.57, "range": "0.64 eV, 71% of their mean size (0.30 eV without RPBE)"}, "reaction_energy_eV": {"rev-vdW-DF2": 0.9, "r²SCAN+rVV10": 0.99, "optB88-vdW": 0.92, "RPBE": 0.57, "range": "0.42 eV, 50% of their mean size (0.09 eV without RPBE)", "signs": "agree"}, "rates": {"about": "By transition-state theory, at kT/h over the highest in free energy of the top and the two sides, with no tunnelling, diffusion or count of equivalent paths. Where two fragments meet, a constant is per site, and is to be multiplied by both coverages. The adsorbate's atoms vibrate harmonically on a rigid slab, with imaginary modes and those under 50 cm⁻¹ raised to that, which understates the entropy of what is loosely bound.", "°C": [200, 300, 400], "forward": {"rev-vdW-DF2_zero_point_change_to_the_top_eV": -0.05, "rev-vdW-DF2_prefactor_over_the_top_at_300_°C_per_s": "4.1e+13", "log10_rate_constant_per_s": {"rev-vdW-DF2": [3.8, 5.6, 6.8], "r²SCAN+rVV10": [1.2, 3.4, 5.0], "optB88-vdW": [3.6, 5.4, 6.7], "RPBE": [7.4, 8.5, 9.3], "range": [6.2, 5.1, 4.3], "range_without_RPBE": [2.6, 2.2, 1.8]}}, "backward": {"rev-vdW-DF2_zero_point_change_to_the_top_eV": -0.05, "rev-vdW-DF2_prefactor_over_the_top_at_300_°C_per_s": "1.6e+13", "log10_rate_constant_per_s": {"rev-vdW-DF2": [13.0, 13.1, 13.1], "r²SCAN+rVV10": [11.3, 11.6, 11.9], "optB88-vdW": [13.0, 13.1, 13.1], "RPBE": [13.0, 13.1, 13.1], "range": [1.7, 1.5, 1.2], "range_without_RPBE": [1.7, 1.5, 1.2]}}}, "in_rev-vdW-DF2": {"apart": {"Al(N(CH3)2)(EtCp)*": "Al to 4 Al and 1 Ru; N to 1 Al", "Al(EtCp)*": "Al to 4 Al and 1 Ru", "N(CH3)2*": "N to 2 Al"}, "along_the_path": {"before": {"eV_against_the_top_on_the_structures_mesh": -0.6, "parting_Al1–N22_Å": 2.01, "bonded": "Al to 2 Al; N to 1 Al"}, "top": {"eV_against_the_top_on_the_structures_mesh": 0.0, "parting_Al1–N22_Å": 3.27, "bonded": "Al to 1 Al; N to 1 Al"}, "after": {"eV_against_the_top_on_the_structures_mesh": -0.04, "parting_Al1–N22_Å": 4.12, "bonded": "Al to 1 Al; N to 1 Al"}}, "at_the_top": {"bonds_to_the_slab_Å": {"Al1–Al(s)": [2.66], "N22–Al(s)": [1.92]}, "own_bonds_Å": {"C2–C6": 1.53, "Al1–C9": 2.32, "C6–C9": 1.5, "Al1–C10": 2.35, "C9–C10": 1.43, "Al1–C12": 2.34, "C10–C12": 1.42, "Al1–C14": 2.27, "C12–C14": 1.42, "Al1–C16": 2.25, "C9–C16": 1.43, "C14–C16": 1.43, "C18–N22": 1.45, "N22–C23": 1.45}, "bader_charge_e": -0.97, "bader_charges_e": {"Al1": 0.71, "C2": 0.03, "C6": 0.06, "C9": -0.18, "C10": -0.19, "C12": -0.18, "C14": -0.24, "C16": -0.25, "C18": 0.33, "N22": -1.33, "C23": 0.34}, "work_function_eV": {"clean": 3.39, "with_it": 3.19}, "largest_move_of_a_slab_atom_Å": 0.28, "wavenumbers_cm-1": "35i 33 41 48 67 75 89 95 99 120 164 202 216 219 243 246 266 275 306 309 404 414 493 569 576 617 753 775 785 831 846 871 904 921 972 1021 1033 1039 1048 1054 1063 1065 1107 1131 1196 1198 1221 1239 1300 1344 1360 1370 1372 1393 1398 1399 1411 1420 1429 1437 1443 1447 1469 2751 2780 2850 2860 2862 2913 2924 2930 2936 2990 3003 3115 3134 3145 3153", "structure_Å": "Al1 0.00 0.00 2.61; C2 3.53 1.64 3.63; H3 3.39 2.12 4.60; H4 2.89 2.15 2.89; H5 4.58 1.81 3.32; C6 3.22 0.15 3.69; H7 3.89 -0.34 4.42; H8 3.46 -0.32 2.71; C9 1.80 -0.18 4.06; C10 1.20 -1.47 4.00; H11 1.68 -2.37 3.61; C12 -0.13 -1.38 4.50; H13 -0.85 -2.19 4.54; C14 -0.37 -0.03 4.85; H15 -1.30 0.38 5.24; C16 0.82 0.72 4.58; H17 0.95 1.78 4.75; C18 0.41 4.08 2.90; H19 1.41 4.08 2.42; H20 0.05 5.14 2.94; H21 0.55 3.76 3.95; N22 -0.50 3.20 2.18; C23 -1.75 3.13 2.91; H24 -2.31 4.10 2.92; H25 -2.43 2.39 2.45; H26 -1.59 2.84 3.96; Al(s) -0.56 -0.75 0.12; Al(s) -0.54 3.34 0.27"}}, "notes": ["Whatever has over nine atoms other than H is in a wider cell than the rest. Each energy is taken against its own cell's clean slab."], "run_times": ["a search for a fragment's poses with the learned potential PET-MAD (152 atoms): 2,129 s on 16 vCPUs (Intel Xeon).", "a search for a step's saddles with the learned potential PET-MAD, 2 runs (152 atoms): 2,350 to 3,424 s each on 16 vCPUs (AMD EPYC, Intel Xeon).", "rev-vdW-DF2 search for a saddle and its ends in our DFT code, with the learned potential PET-MAD choosing the steps, 4 runs (152 atoms): 390 to 6,502 s each on 16 vCPUs (AMD EPYC, Intel Xeon).", "rev-vdW-DF2 relaxation of a slab in our DFT code (126 atoms): 84 s on 16 vCPUs (AMD EPYC).", "rev-vdW-DF2 single point on a slab in our DFT code, with a search for lower electronic states, 3 runs (126 to 152 atoms): 59 to 660 s each on 16 vCPUs (AMD EPYC, Intel Xeon).", "r²SCAN+rVV10 single point on a slab in our DFT code, with a search for lower electronic states, 2 runs (126 to 152 atoms): 252 to 273 s each on 16 vCPUs (AMD EPYC).", "optB88-vdW single point on a slab in our DFT code, with a search for lower electronic states, 2 runs (126 to 152 atoms): 100 to 136 s each on 16 vCPUs (AMD EPYC, Intel Xeon).", "RPBE single point on a slab in our DFT code, with a search for lower electronic states, 2 runs (126 to 152 atoms): 68 to 78 s each on 16 vCPUs (AMD EPYC).", "searches for saddles and their ends with a learned potential, and not DFT (152 atoms): 11 s on one shared H100.", "rev-vdW-DF2 force constants of an adsorbate by finite differences in our DFT code, 5 runs (152 atoms): 1,085 to 2,140 s each on 16 vCPUs (AMD EPYC, Intel Xeon)."]}